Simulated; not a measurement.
{"material": "amorphous Al₅₁Si₄₉ oxynitride with 37% N", "nominal_atomic_percent": {"Al": 20.63, "N": 22.04, "O": 37.52, "Si": 19.82}, "how_its_cells_were_made": "The learned potential PET-MAD-S 1.6 cooled 6 melts of about 99 atoms (starting temperature 3600 to 4400 K) at 79 to 96 K/ps, with its pressure corrected to DFT's, to 45% of their starting temperature, and then to 300 K in a few ps. VASP, in r²SCAN+rVV10 without spin, then relaxed each glass's atoms and volume at 0 K. Springs kept the hot anions from pairing. So fast a quench leaves more disorder than a real glass has, and the composition may really crystallise or unmix.", "cell": "Number 1 of 6. One cell's values scatter about the glass's.", "atoms_in_the_cell": {"Al": 20, "N": 22, "O": 37, "Si": 20}, "structure": {"method": "A learned potential's quench, last relaxed in r²SCAN+rVV10 by our DFT code.", "cubic_cell_side_angstrom": 10.606, "positions_angstrom": {"Al": [[5.76, 10.46, 9.79], [0.96, 2.35, 5.15], [8.86, 5.79, 9.63], [7.24, 3.89, 2.57], [7.79, 8.45, 0.34], [5.72, 6.64, 3.17], [1.44, 1.71, 8.28], [3.54, 0.92, 3.03], [8.93, 10.21, 5.16], [9.76, 3.2, 1.04], [0.82, 10.46, 4.47], [1.38, 4.42, 2.32], [5.79, 9.37, 4.25], [3.23, 6.65, 8.44], [6.13, 2.96, 7.12], [8.53, 6.98, 6.92], [0.34, 6.61, 7.82], [8.81, 2.65, 9.31], [0.15, 7.44, 4.84], [9.98, 9.39, 2.38]], "N": [[6.65, 3.55, 0.91], [4.18, 1.9, 1.58], [9.11, 1.69, 0.25], [4.52, 8.89, 5.52], [0.86, 2.88, 1.56], [0.69, 8.44, 1.4], [8.7, 10.17, 6.99], [1.92, 1.37, 3.83], [7.9, 9.89, 9.76], [2.02, 7.16, 4.66], [10.11, 9.08, 4.18], [6.46, 0.74, 0.64], [6.63, 2.27, 3.09], [1.88, 7.69, 7.89], [6.89, 5.67, 9.53], [7.58, 7.86, 8.18], [10.3, 0.95, 5.51], [2.18, 0.3, 1.32], [0.85, 10.58, 7.98], [2.61, 2.25, 9.61], [5.97, 10.02, 7.96], [1.72, 2.71, 6.78]], "O": [[6.72, 5.21, 3.65], [2.8, 5.04, 2.96], [9.23, 5.75, 7.93], [6.29, 8.26, 3.07], [4.49, 6.51, 4.32], [8.91, 7.08, 0.55], [0.47, 3.8, 4.15], [2.71, 9.43, 3.35], [7.52, 6.68, 5.57], [3.71, 6.55, 10.07], [7.28, 10.44, 4.48], [3.01, 4.76, 8.15], [6.25, 4.52, 6.37], [9.31, 4.16, 10.18], [9.9, 1.97, 8.12], [4.75, 3.98, 9.86], [4.99, 0.43, 3.97], [5.93, 8.06, 10.39], [9.94, 6.16, 3.97], [6.53, 1.85, 5.86], [5.23, 6.28, 1.57], [3.07, 4.7, 5.52], [4.88, 7.45, 7.95], [3.57, 8.45, 1.18], [0.88, 5.31, 6.81], [7.09, 3.06, 8.77], [8.54, 4.21, 5.1], [10.12, 7.61, 6.5], [9.03, 4.05, 2.54], [3.4, 9.8, 7.77], [10.47, 0.45, 2.63], [4.1, 0.05, 10.1], [4.55, 2.63, 7.68], [1.87, 9.54, 5.72], [0.49, 5.65, 1.46], [8.46, 9.66, 1.51], [0.12, 6.62, 9.68]], "Si": [[6.34, 4.13, 9.99], [5.88, 2.08, 1.51], [3.29, 1.2, 0.25], [9.68, 4.61, 4.01], [7.19, 5.15, 5.27], [6.39, 1.3, 4.39], [1.88, 9.32, 7.49], [1.12, 1.39, 2.23], [0.08, 6.98, 0.67], [3.7, 3.32, 8.84], [2.1, 4.33, 6.75], [7.61, 9.56, 8.11], [4.74, 9.16, 7.2], [6.27, 7.1, 8.89], [4.53, 7.29, 0.59], [10.04, 0.57, 7.21], [2.95, 8.56, 4.84], [2.22, 9.19, 1.68], [3.05, 5.82, 4.34], [8.11, 0.41, 0.44]]}}, "density": {"method": "The volume that VASP's r²SCAN+rVV10 gave after the learned potential's quench.", "known_error": "It was 4% from the measured density (root mean square) in 45 oxide glasses and dense films.", "g_per_cm3": 2.79}, "thermal_conductivity": {"method": "Calculated by the harmonic theory of Allen and Feldman, in r²SCAN+rVV10 without spin, by our plane-wave PAW DFT code. That relaxed the cell's atoms again at its volume, to 0.003 eV/Å, and found its force constants by perturbation theory, at 500 eV and Γ. They were interpolated to 4×4×4 wavevectors, with the long-ranged forces of the Born charges. A mode's diffusivity sums its couplings to the others by the heat flux, and we gave that sum's delta function a Gaussian's standard deviation of 1.6 meV, which is four spacings of the lower half of the modes. The modes have Bose–Einstein statistics, and the structure is frozen at every temperature. Anharmonicity, the long free paths of sound waves, any electrons' heat and a film's interfaces are left out.", "known_error": "It usually reads low, and it failed its check on films. For about 55 bulk oxide glasses at room temperature, it gave a median 0.8 of the measured value, and 0.65 to 1.1 for eight in ten. About a quarter of those were measured as diffusivities, which we multiplied by our own heat capacities. For 19 oxide and nitride films the median was 0.8 too, but that range was 0.5 to 1.6, and it predicted the changes between one laboratory's films no better than assuming none. In–Zn and In–Ga–Zn oxides read 0.45 to 0.75, and no oxide of Hf or Zr could be checked. Other temperatures are nearly unchecked, and the cold values can be much lower still, as Si₃N₄'s was at 100 K.", "at_300_k_w_per_m_k": 1.19, "along_x_y_and_z_at_300_k_w_per_m_k": [1.2, 1.15, 1.2], "by_temperature_w_per_m_k": {"100 K": 0.484, "150 K": 0.742, "200 K": 0.935, "250 K": 1.08, "300 K": 1.19, "400 K": 1.33, "500 K": 1.41, "600 K": 1.47}}, "dielectric_response": {"method": "Perturbation theory in r²SCAN+rVV10 by our DFT code, on a shifted 2×2×2 mesh, with the ions' part from the harmonic modes at Γ. One soft mode can dominate that part in a cell.", "known_error": "These weren't themselves checked against measurements. In 356 oxide cells both constants were a median 2% above those of a method in VASP, whose static constant erred by about 25% against measured oxides. That one was 1.6 to 1.8 times too high for five of nine films with much La or Zr, and only 0.4 to 0.6 of the four highest measured constants, those of Nb₂O₅, SrTa₂O₆, LaLuO₃ and a bismuth borate.", "electronic_dielectric_constant": 3.03, "static_dielectric_constant": 7.41, "mean_born_charges_e": {"Al": 2.7, "N": -2.19, "O": -1.86, "Si": 3.15}}, "run_times": ["r²SCAN+rVV10 relaxation, perturbation theory with a field and Allen–Feldman sums in our DFT code (99 atoms): 436 s on 16 vCPUs (AMD EPYC)."]}